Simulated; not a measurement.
{"formula": "Ba2U3S9", "space_group": "C2/c", "property": "altermagnetism and spin splitting", "method": {"name": "r²SCAN+rVV10", "program": "dft", "known_error": "Its classing of a given order agreed with a second analysis for all 137 antiferromagnets in our tests, so it is as sure as the calculated order and structure."}, "notes": ["The values leave out spin–orbit coupling.", "The remaining notes are on the crystal's structure and ground state.", "A partly filled 5f shell has several states in r²SCAN, and a calculation can end in one that is up to 0.1 eV per atom above the lowest, with another gap and another ranking of the magnetic orders.", "The moments on uranium are the spins alone, without the orbital moment, which opposes the spin and is usually as large or larger. The real moments on uranium, and their order, may be quite different, or they may vanish.", "r²SCAN puts the filled 5f levels of uranium too high and the empty ones too low, so the real gap may be much wider than r²SCAN's.", "r²SCAN+rVV10 can choose the wrong magnetic order, or give one to a crystal that really has none."], "caution": "Some of these results are doubtful; see the notes after them.", "structure": {"cell": {"a": 11.926, "b": 13.079, "c": 10.827, "beta": 111.25}, "sites": [["Ba", "8f", 0.1854, 0.0063, 0.2485], ["U", "4c", 0.25, 0.25, 0], ["U", "8f", 0.0806, 0.2522, 0.4944], ["S", "4e", 0, 0.1775, 0.25], ["S", "8f", 0.0698, 0.1172, 0.9529], ["S", "8f", 0.1026, 0.3762, 0.0466], ["S", "8f", 0.1631, 0.2956, 0.7484], ["S", "8f", 0.2391, 0.3788, 0.4612]], "relaxed_in": "r²SCAN+rVV10", "starting_structure": "a calculated one from the Alexandria database"}, "values": {"is_altermagnet": false, "largest_spin_moment_within_a_sphere_μB": 1.54, "best_other_order_less_best_altermagnet_meV_per_magnetic_atom": -0.3}, "ground_state": {"method": "r²SCAN+rVV10", "program": "dft", "energy_above_hull_meV_per_atom": 50, "magnetic_order": "antiferromagnetic"}, "notes_on_the_results": {"notes": ["In the calculated order, spins are parallel out to 4.00 Å, and opposed in all of the U2–U2 pairs at 4.93 Å and in all of the U1–U2 pairs at 5.10 Å. An element's sites are numbered as they come in the structure. The real crystal's pattern can be another.", "It isn't an altermagnet, since a translation takes one spin's atoms to the other's, which makes the two spins' bands the same at every k-point. Of the orders that were searched, the best altermagnet lies within 1 meV per U of it, which is too close to rank. That compares the best order of each sort on the structure and k-points of the search's rougher runs, and so leaves out what each gains by relaxing.", "The remaining notes are on the crystal's structure and ground state.", "The ground state's band edges weren't searched for again with spin–orbit coupling, so its gap with that may be too wide."]}}